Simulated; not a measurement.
{"formula": "CoRh3", "space_group": "Imm2", "property": "relaxed structure and formation energy", "method": {"name": "r²SCAN", "program": "dft", "known_error": "On magnetic metals in our tests, it missed measured formation enthalpies by 0.08 eV per atom and volumes by 2% on average. Its competing phases and elements may have used any of our builds. Put on one zero, their energies agreed within 0.13 meV per atom in nine of ten, but about one magnetic run in fifty ended in another state."}, "notes": ["A learned potential took the relaxation's first steps, and DFT finished it. No distortion of lower symmetry was looked for, except any that an order of spins or orbitals brings, so the crystal may be unstable against one.", "The hull is built from a list of measured and predicted phases of these elements, in the same method. Most of those were relaxed by a learned potential and then loosely by DFT, which in a few left the potential's cell as it was.", "In our tests the cohesive energies of 22 transition metals missed by 0.4 eV per atom on average, and a compound carries its elements' errors in proportion.", "The states at the Fermi level are averaged over about 0.1 eV.", "A label such as Rh1 counts that element's sites, in the structure's order.", "The formation energy is relative to ferromagnetic fcc Co (lower in r²SCAN than its usual form) and fcc Rh.", "r²SCAN puts the magnetic metals Cr, Fe and Co too low in energy beside many of their compounds, so one that has been made can seem unstable, most of all where that element is among its competing phases. In our tests, the formation energies of CoSb, Co₂P, Zr₂Co, HfCo₂, FeGe, FeSi and Cr₃Si lay about 0.1 to 0.2 eV per atom above measured ones, but those of Pt's alloys with Cr or Fe (CrPt₃, FePt, FePt₃ and Fe₃Pt) lay about as far below.", "r²SCAN can give a metal moments that are too large, or that the real one lacks, and can choose the wrong order."], "structure": {"cell": {"a": 2.676, "b": 8.515, "c": 4.646}, "sites": [["Co", "2a", 0, 0, 0], ["Rh", "2b", 0, 0.5, 0.0044], ["Rh", "4d", 0, 0.2526, 0.6728]], "relaxed_in": "r²SCAN", "before_relaxation": {"source": "a calculated one from the Alexandria database", "space_group": "Imm2", "cell": {"a": 2.708, "b": 8.599, "c": 4.676}, "sites": [["Co", "2a", 0, 0, 0], ["Rh", "2b", 0, 0.5, 0.0062], ["Rh", "4d", 0, 0.2534, 0.6704]]}}, "values": {"formation_energy_eV_per_atom": 0.014, "energy_above_hull_meV_per_atom": 28, "cohesive_energy_eV_per_atom": 5.25, "band_gap_eV": 0.0, "states_at_fermi_level_per_eV_per_atom": 1.03, "unenhanced_sommerfeld_coefficient_mJ_per_K2_per_mol_of_atoms": 2.42, "density_g_per_cm3": 11.53, "volume_Å3_per_atom": 13.23, "magnetic_order": "ferromagnetic", "kind_of_order_is_decided_in_this_method": true, "net_moment_μB_per_formula_unit": 3.66, "dimensions_of_bonding": 3, "is_polar": true, "nearest_neighbours_Å": {"Rh–Rh": 2.61, "Co–Rh": 2.62}, "neighbours": {"Co": "10 Rh at 2.62 to 2.70 Å and 2 Co at 2.68 Å [anticuboctahedron]", "Rh1": "8 Rh (2 at 2.61, 4 at 2.65 and 2 at 2.68 Å) and 4 Co (2 at 2.66 and 2 at 2.70 Å) [anticuboctahedron]", "Rh2": "9 Rh (1 at 2.61, 2 at 2.65 and 6 at 2.68 Å) and 3 Co (2 at 2.62 and 1 at 2.63 Å) [anticuboctahedron]"}, "lowest_mixture_of_other_formulas": [{"formula": "Rh", "share_of_atoms": 0.536}, {"formula": "Co7Rh6", "space_group": "R-3m", "share_of_atoms": 0.464, "formation_energy_eV_per_atom": -0.029, "structure_is_from": "our own calculations"}], "energy_above_that_mixture_meV_per_atom": 28}, "notes_on_the_results": {"notes": ["Another structure of this formula, one built by analogy with a form of FeRh₃, in space group P6_3/mmc, lies 12 meV per atom below the crystal. That structure has a formation energy of 0.003 eV per atom and 13.2 Å³ per atom, and is listed with 8 atoms in its primitive cell. On its own mesh of k-points, that structure's gap is zero in r²SCAN."]}, "run_times": {"relaxation_and_ground_state": ["The learned potential PET-OMat, first guess at the structure, which DFT may not use (4 atoms): 10 s on 4 vCPUs (AMD EPYC).", "r²SCAN single point, 7 runs: from 7 s (4 atoms, 192 k-points, spin-polarised) to 20 s (8 atoms, 480 k-points, spin-polarised, light settings) on 4 vCPUs (Intel Xeon), summing to 1.8 min.", "r²SCAN single point, 9 runs (spin-polarised): from 13 s (8 atoms, 480 k-points, light settings) to 2.0 min (16 atoms, 432 k-points) on 16 vCPUs, summing to 5.7 min.", "r²SCAN relaxation, 5 runs (spin-polarised): from 10 s (4 atoms, 768 k-points, 5 steps) to 73 s (4 atoms, 4,096 k-points, 5 steps) on 16 vCPUs, summing to 3.0 min.", "r²SCAN single point with band energies (4 atoms, 4,096 k-points, bands at 598 k-points, spin-polarised): 33 s on 16 vCPUs (AMD EPYC).", "Together these used 2.6 vCPU-hours."]}}